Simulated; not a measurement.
{"formula": "ZnSiO3", "space_group": "C2/c", "property": "point defect", "of": {"defect": "P on Si's site"}, "method": {"name": "r²SCAN supercell at one k-point, searched from several starting structures in PBEsol, corrected for its size, and set against HSE06's band edges", "program": "VASP 6.6.1, with our DFT code for the band edges and the permittivity, and pydefect 0.10.1 for the correction", "known_error": "Twenty donors' levels were 0.15 eV from measured ones on average, but the seven deeper than 0.1 eV were 0.4 off and the worst 1.4; formation energies were 0.5 eV off for Schottky and Frenkel pairs, nearly all in halides, and a like calculation of neutral oxygen vacancies was 0.8 eV off."}, "notes": ["Charges from +1 to −1 were calculated, in a supercell of 80 atoms whose images lie 9.8 Å apart. There, at one mean-value k-point, away from Γ, VASP relaxed ten defect structures with PBEsol, and then, with r²SCAN, the best at each charge that the defect held. A relaxation stops, often at its first step in the second functional, once it is predicted to gain under 4 meV more in the first or 8 meV in the second, and that gain is counted. One that runs out of steps may have up to 50 meV left. The size correction (after Kumagai and Oba) uses a static permittivity of 6.1 to 9.9 by axis.", "The remaining notes are on the crystal's structure and ground state.", "The measured crystal that matches it was made under high pressure, and may be only metastable at normal pressure.", "The gap in r²SCAN is typically 20 to 30% too narrow, by our tests."], "caution": "Some of these results are doubtful; see the notes after them.", "structure": {"cell": {"a": 9.8, "b": 9.204, "c": 5.294, "beta": 111.72}, "sites": [["Zn", "4e", 0, 0.109, 0.25], ["Zn", "4e", 0, 0.766, 0.25], ["Si", "8f", 0.1976, 0.4154, 0.2334], ["O", "8f", 0.1207, 0.2606, 0.1253], ["O", "8f", 0.1231, 0.0865, 0.644], ["O", "8f", 0.1448, 0.4735, 0.4737]], "relaxed_in": "r²SCAN", "starting_structure": "a measured one from the Crystallography Open Database"}, "values": {"host_band_gap_eV": 5.54, "stable_charges": [1, 0, -1], "transition_levels": [{"charges": "+1/0", "above_valence_band_eV": 5.2, "below_conduction_band_eV": 0.34, "kind": "electron localised at the defect"}, {"charges": "0/-1", "above_valence_band_eV": null, "below_conduction_band_eV": null}], "formation_energy_with_fermi_level_at_valence_band_top_eV": {"+1": -3.3, "0": 1.9, "-1": 7.42}, "formation_energy_with_fermi_level_in_mid_gap_eV": -0.53, "growth_for_these_energies": {"favours_the_defect": "most", "chemical_potentials_from_elements_at_0_K_eV": {"P": -0.55, "Si": -2.48}, "in_equilibrium_with": ["the phases into which the crystal would decompose, in its place", "solid SiO₂ from the Materials Project", "solid Zn₃P₂ from the Materials Project", "solid Zn₃(PO₄)₂ from the Materials Project"]}, "unpaired_electrons": {"+1": 0, "0": 1, "-1": 0}, "capture_of_a_carrier": {"charge_before": 0, "captures": "hole", "zero_phonon_line_eV": 5.2, "relaxation_energy_eV": 1.45, "mean_phonon_energy_meV": 57, "huang_rhys_factor": 25.5, "classical_barrier_to_nonradiative_capture_eV": 2.42, "emission_peak_if_radiative_eV": 3.75, "emission_width_at_300_K_eV": 0.76}}, "ground_state": {"method": "r²SCAN", "program": "our DFT code", "energy_above_hull_meV_per_atom": 28, "magnetic_order": "none"}, "notes_on_the_results": {"notes": ["Aligned by the mean electrostatic potential, HSE06's valence-band top lies 0.98 eV below r²SCAN's, and its conduction-band bottom 0.37 eV above r²SCAN's, whose gap is 4.19 eV with the supercell's settings. Unless it is said below, a deep level stays put while those edges move, so its depth changes by that edge's shift.", "At the level (+1/0) the electron is localised on a single Zn (one with 4 O neighbours). Its energy is taken from the orbital that it fills, in the distorted cell with that orbital empty, since r²SCAN would spread it out, and moves with the conduction-band bottom from r²SCAN to HSE06. The level (0/−1) isn't settled, since if the localised electron comes out too deep, it comes out too near the conduction band. The crossing (+1/−1) doesn't depend on that, and lies 5.36 eV above the valence-band top.", "At a charge of +1, it has 4 O at 1.52 to 1.56 Å, where Si had 4 O at 1.63 Å. At a charge of −1, it has 4 O at 1.63 to 1.86 Å, where Si had 4 O at 1.63 Å, and lies 0.4 Å off the site, and one O atom has moved 1.3 Å off its site. At a charge of 0 the defect has the localised electron. 54% of its orbital is on one Zn, with 17% in all on two O nearby. The Zn's 4 bonds to O, of 1.91 to 2.01 Å, lengthen by between 0.12 and 0.37 Å. The Zn moves 0.27 Å relative to those neighbours.", "These energies put the crystal 28 meV per atom above its competing phases of other formulas, which is within the functional's error, so it is taken as level with them, which narrows the chemical potentials' range or fixes them.", "At a charge of 0 the defect can capture a hole from the valence-band top, which frees 5.20 eV. The atoms then move, by 3.4 amu^½ Å in mass-weighted distance, and give 1.45 eV to phonons, so the emission peaks at 3.75 eV. Of that relaxation, 0.40 eV is the correction for the cell's size, mostly for the ions' polarisation beyond it. The motion and its forces are only those within the cell. By the forces that set off that motion, the phonons' mean energy is 57 meV, and so the Huang–Rhys factor is 25. That makes the band 0.68 eV wide at half its height in the cold, and 0.76 eV at 300 K. The two states' parabolas cross 2.4 eV up, which is the classical barrier to capture without light. Any error in HSE06's gap passes into these energies. Stiff modes rule the phonons' mean energy, so the Huang–Rhys factor is a lower bound. The hole is taken from its band's edge, though by this method it first traps itself in this crystal, by 0.60 eV, which would lower the zero-phonon line by as much. In our tests in GaN, this method's emission peaks were 0.15 to 0.9 eV too low.", "These numbers aren't settled, and are only for information. Counted from the valence-band top, the runs put the level (0/−1) at 5.52 eV.", "O₂ is taken as no richer than at 1000 K and 1 bar, and all else is at 0 K. With the Fermi level less than 3.30 eV above the valence-band top its energy is below zero, so it would form until it had pushed the Fermi level back.", "The charge 0 is stable by only 0.16 eV, which is within this method's error, so it may not be stable at all. Only the nearest neighbours are listed, so longer bonds may be left out. HSE06 often makes so wide a gap too narrow, by a few tenths of an eV or, in the widest, by over 2 eV, so levels may lie further from one edge or both than is given, and one just inside the true gap may be missed. The edges' error also passes into the formation energies of charged states, and of those with a shallow or localised carrier."]}, "run_times": {"this_property": ["Our DFT code, r²SCAN single point (20 atoms, 45 k-points): 14 s on 4 vCPUs (Intel Xeon Platinum 8259CL).", "Our DFT code, HSE06 single point with band energies (20 atoms, 24 k-points, bands at 1 k-point): 40 s on 16 vCPUs (AMD EPYC).", "Our DFT code, r²SCAN single point with band energies (20 atoms, 90 k-points, bands at 4 k-points): 15 s on 4 vCPUs (AMD EPYC).", "Our DFT code, r²SCAN DFPT Γ-point phonons, permittivity and Born charges with their ground state (20 atoms, 45 k-points, further k-points of its own for the field's response): 4 s on one H100 GPU.", "pydefect, finite-size charge corrections, 16 runs: 2 to 3 s each on 4 vCPUs (AMD EPYC), summing to 38 s.", "Its runs, timed or not, include those on the perfect crystal, and any on an element, but not those behind its hull of competing phases."]}}